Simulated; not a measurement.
{"formula": "Ag2ZnGeTe4", "space_group": "I-42m", "property": "orbital make-up of the electronic states", "method": {"name": "r²SCAN+rVV10, with Löwdin's projections of the states", "program": "our DFT code", "known_error": "In our tests on 61 crystals, our DFT code and VASP agreed within 0.05 eV on a centre and 1 point on a share nine times in ten, but another choice of orbitals often changes a share by 10 to 60% of itself, and typically moves a centre by 0.1 eV, or by 0.3 for an early metal's d and 0.7 for a metal's p."}, "notes": ["Our DFT code projects the states on free atoms' orbitals, made orthogonal by Löwdin's method, and our own script averages over energy, so counts and shares are approximate.", "A shell's centre is the mean energy of the middle 80% of its filled states, over all its element's atoms, and its marks are the means around their 10% and 90% points. Its count includes its share of the bonds, so a formally empty shell has one too.", "In our tests against measurement (in arXiv:1505.05245 and arXiv:2007.11150), r²SCAN put the d states of Zn and Cd 1.6 to 3.2 eV too high.", "Energies are from the Fermi level, and states are counted down to −12 eV, or −17 for Zn 3d, Ge 4s, Ge 4p, Te 5s and Te 5p. A shell may have gaps between its marks, so its centre is a mean and needn't be a level. Weight in a distant band can pull a mark far out, and the centre too.", "Densities of states are of both spins, and are converged to about 5%, except beside narrow peaks and in dips. Those at the Fermi level are averaged over about 0.1 eV, so beside a steep edge they take in its tail.", "The rest of the states lies in shells that aren't named, such as most elements' outer s, or in no orbital, as between the atoms. Most metals' empty p shells aren't projected on, so their neighbours' counts and shares take in part of that weight.", "These states are calculated without spin–orbit coupling, which would split Te 5p.", "The remaining notes are on the crystal's structure and ground state.", "r²SCAN+rVV10 puts Cu's and Ag's filled d levels too high, so such a compound's gap is typically 0.6 to 1.1 eV too narrow, and can close."], "values": {"filled_shells": {"Ag 4d": {"electrons_per_atom": 9.9, "centre_eV": -4.26, "lower_mark_eV": -5.0, "upper_mark_eV": -2.5}, "Zn 3d": {"electrons_per_atom": 10.0, "centre_eV": -7.47, "lower_mark_eV": -7.5, "upper_mark_eV": -7.4}, "Ge 4s": {"electrons_per_atom": 1.4, "centre_eV": -9.82, "lower_mark_eV": -12.9, "upper_mark_eV": -6.5}, "Ge 4p": {"electrons_per_atom": 2.4, "centre_eV": null, "lower_mark_eV": null, "upper_mark_eV": -2.4}, "Te 5s": {"electrons_per_atom": 1.8, "centre_eV": -11.61, "lower_mark_eV": -12.8, "upper_mark_eV": -7.2}, "Te 5p": {"electrons_per_atom": 4.6, "centre_eV": -3.0, "lower_mark_eV": -5.6, "upper_mark_eV": -0.8}}, "states_at_the_fermi_level_per_eV_per_atom": 0.029, "mean_states_per_eV_per_atom_in_ranges_from_the_fermi_level": {"−1.5 to 0 eV": 0.45, "−0.3 to 0 eV": 0.11, "0 to 0.3 eV": 0.031, "0 to 1.5 eV": 0.17}, "shares_at_the_fermi_level_percent": {"Te 5p": 76, "Ag 4d": 13, "Ge 4s": 5, "Te 5s": 1, "Ge 4p": 1, "the rest": 4}, "states_at_the_fermi_level_per_eV_per_atom_of_its_element": {"Ag 4d": 0.015, "Zn 3d": 0.001, "Ge 4s": 0.011, "Ge 4p": 0.001, "Te 5s": 0.001, "Te 5p": 0.044}}, "structure": {"cell": {"a": 6.111, "c": 12.88}, "sites": [["Ag", "4d", 0, 0.5, 0.25], ["Zn", "2a", 0, 0, 0], ["Ge", "2b", 0, 0, 0.5], ["Te", "8i", 0.2467, 0.2467, 0.3809]], "relaxed_in": "r²SCAN+rVV10", "starting_structure": "a guess, made by putting other elements into a known structure and scaling its cell"}, "ground_state": {"method": "r²SCAN+rVV10", "program": "our DFT code", "energy_above_hull_meV_per_atom": 30, "magnetic_order": "none"}, "notes_on_the_results": {"notes": ["Part of Ge 4p lies far down, among the s bands, which pull its lower mark down to −11.7 eV, and can pull its centre too, which comes out at −5.08 eV, so neither is given as a value.", "Within 1.5 eV of the Fermi level the density of states, per eV and atom and averaged over about 0.1 eV, is highest (0.61) at −0.60 eV. Within 1.5 eV of the Fermi level it is lowest (0.005) at +1.40 eV.", "The remaining notes are on the crystal's structure and ground state.", "Another structure of this formula, one built by analogy with a form of Ag₂ZnGeS₄, in space group I-4, lies 30 meV per atom below the crystal."]}, "run_times": {"this_property": ["Our DFT code, r²SCAN+rVV10 single point with density of states (8 atoms, 7×7×7 k-mesh, 12×12×12 k-mesh for the density of states): 37 s on 16 vCPUs (AMD EPYC)."]}}